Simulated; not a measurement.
{"material": "amorphous Al₀.₇Zr₀.₃O₁.₆₅ on GaN", "family": "amorphous insulators on GaN and silicon carbide", "design": {"channel": "GaN", "host": "Al", "guest": "Zr", "share": 0.3, "nitrogen": 0}, "what": "one periodic stack of amorphous Al₀.₇Zr₀.₃O₁.₆₅ and GaN(0001), with two interfaces", "formula": "Al32Ga120Zr14H18N120O85", "method": "Quenched from the melt with the learned potential PET-MAD, and partly relaxed in r²SCAN with the channel's inner planes held. The barriers use this stack's line-up, HSE06 edges for the channel, and dielectric-dependent PBE0 edges for the vibrating glass. The channel is two mirrored halves, whose backs are capped with hydrogen and face each other across a gap.", "check_against_measurements": {"summary": "Barriers for holes were compared with 18 photoemission values from three groups, mostly of simple oxides on GaN. A change of insulator within one group's values was 0.63 eV off, against 1.03 eV for predicting no change, but among the metal oxides alone it was hardly better than predicting no change. Barriers for electrons failed the same check (1.6 eV off, no better than no change), and oxynitrides, the interface's own dipole and the other properties are unchecked.", "properties": {"barrier for holes": {"bar": "missed, with an error in a change of 0.63 eV, where 0.5 was allowed and predicting no change gives 1.03", "least_change_taken_as_resolved": "0.65 eV"}}, "failed": {"barrier for electrons": "an error in a change of 1.63 eV, against a bar of 0.50 and 1.60 for predicting no change"}}, "caveats": ["The hybrid's gaps of these glasses can miss those of real films by about 2 eV either way. Silica's is 9.9 eV against a measured 8.9 (Afanas'ev and Stesmans, 2000), and MgO's barriers on GaN are 2.3 eV for holes and 0.1 for electrons, against a measured 1.2 and 2.8 (Supardan and colleagues, 2019)."], "caution": "Some of these results are doubtful; see the notes after them.", "against_photoemission": "This very pair wasn't compared. In the check's Al₂O₃ on GaN, the insulator's conduction edge over the channel's valence edge is 0.13 eV above the median of 3 series of measurements (whose values span 0.8 eV), and the barrier for holes is within 0.1 eV of the median of 2 series of measurements (whose values span 0.8 eV). This design may miss by another amount.", "quench_ps": 13.8, "barriers_ev": {"electrons": 2.051, "holes": 1.664}, "r2scan_gap_at_one_k_point_ev": 2.431, "largest_force_left_ev_angstrom": 0.063, "structure_from_learned_potential": {"lattice_angstrom": [[9.567, 5.524, 0.0], [-9.567, 5.524, 0.0], [0.0, 0.0, 45.759]], "sites_fractional": [["Ga", 0.997, 0.5032, 0.6129], ["Ga", 0.1687, 0.83, 0.6133], ["Ga", 0.0011, 0.9953, 0.6157], ["Ga", 0.1589, 0.333, 0.6131], ["Ga", 0.3342, 0.6669, 0.6132], ["Ga", 0.3292, 0.1633, 0.6107], ["Ga", 0.4924, 0.4973, 0.612], ["Ga", 0.665, 0.8298, 0.6124], ["Ga", 0.4985, 0.994, 0.6117], ["Ga", 0.6622, 0.3286, 0.6103], ["Ga", 0.8312, 0.665, 0.6148], ["Ga", 0.833, 0.17, 0.6122], ["N", 0.1673, 0.6652, 0.5989], ["N", 0.3339, 0.9985, 0.5984], ["N", 0.1618, 0.1657, 0.5997], ["N", 0.3276, 0.4985, 0.5988], ["N", 0.4995, 0.8299, 0.5979], ["N", 0.4959, 0.3317, 0.5982], ["N", 0.6637, 0.6615, 0.5992], ["N", 0.8359, 0.0008, 0.6008], ["N", 0.6636, 0.1625, 0.5978], ["N", 0.8279, 0.4981, 0.5991], ["N", 0.0002, 0.83, 0.5995], ["N", 0.996, 0.3361, 0.5981], ["Ga", 0.1671, 0.6667, 0.5565], ["Ga", 0.3334, 0.9993, 0.556], ["Ga", 0.1651, 0.1663, 0.5567], ["Ga", 0.3324, 0.5001, 0.5564], ["Ga", 0.4999, 0.8326, 0.556], ["Ga", 0.4995, 0.3334, 0.5558], ["Ga", 0.6668, 0.6657, 0.5566], ["Ga", 0.8344, 0.0003, 0.5572], ["Ga", 0.6664, 0.1658, 0.5557], ["Ga", 0.8332, 0.5006, 0.5564], ["Ga", 0.0001, 0.833, 0.5571], ["Ga", 0.9996, 0.3341, 0.5561], ["N", 0.0, 0.5, 0.5424], ["N", 0.1667, 0.8333, 0.5424], ["N", 0.0, 0.0, 0.5424], ["N", 0.1667, 0.3333, 0.5424], ["N", 0.3333, 0.6667, 0.5424], ["N", 0.3333, 0.1667, 0.5424], ["N", 0.5, 0.5, 0.5424], ["N", 0.6667, 0.8333, 0.5424], ["N", 0.5, 0.0, 0.5424], ["N", 0.6667, 0.3333, 0.5424], ["N", 0.8333, 0.6667, 0.5424], ["N", 0.8333, 0.1667, 0.5424], ["Ga", 0.0, 0.5, 0.4996], ["Ga", 0.1667, 0.8333, 0.4996], ["Ga", 0.0, 0.0, 0.4996], ["Ga", 0.1667, 0.3333, 0.4996], ["Ga", 0.3333, 0.6667, 0.4996], ["Ga", 0.3333, 0.1667, 0.4996], ["Ga", 0.5, 0.5, 0.4996], ["Ga", 0.6667, 0.8333, 0.4996], ["Ga", 0.5, 0.0, 0.4996], ["Ga", 0.6667, 0.3333, 0.4996], ["Ga", 0.8333, 0.6667, 0.4996], ["Ga", 0.8333, 0.1667, 0.4996], ["N", 0.1667, 0.6667, 0.4857], ["N", 0.3333, 1.0, 0.4857], ["N", 0.1667, 0.1667, 0.4857], ["N", 0.3333, 0.5, 0.4857], ["N", 0.5, 0.8333, 0.4857], ["N", 0.5, 0.3333, 0.4857], ["N", 0.6667, 0.6667, 0.4857], ["N", 0.8333, 1.0, 0.4857], ["N", 0.6667, 0.1667, 0.4857], ["N", 0.8333, 0.5, 0.4857], ["N", 0.0, 0.8333, 0.4857], ["N", 1.0, 0.3333, 0.4857], ["Ga", 0.1667, 0.6667, 0.4429], ["Ga", 0.3333, 1.0, 0.4429], ["Ga", 0.1667, 0.1667, 0.4429], ["Ga", 0.3333, 0.5, 0.4429], ["Ga", 0.5, 0.8333, 0.4429], ["Ga", 0.5, 0.3333, 0.4429], ["Ga", 0.6667, 0.6667, 0.4429], ["Ga", 0.8333, 1.0, 0.4429], ["Ga", 0.6667, 0.1667, 0.4429], ["Ga", 0.8333, 0.5, 0.4429], ["Ga", 0.0, 0.8333, 0.4429], ["Ga", 1.0, 0.3333, 0.4429], ["N", 0.0, 0.5, 0.4289], ["N", 0.1667, 0.8333, 0.4289], ["N", 0.0, 0.0, 0.4289], ["N", 0.1667, 0.3333, 0.4289], ["N", 0.3333, 0.6667, 0.4289], ["N", 0.3333, 0.1667, 0.4289], ["N", 0.5, 0.5, 0.4289], ["N", 0.6667, 0.8333, 0.4289], ["N", 0.5, 0.0, 0.4289], ["N", 0.6667, 0.3333, 0.4289], ["N", 0.8333, 0.6667, 0.4289], ["N", 0.8333, 0.1667, 0.4289], ["Ga", 0.0, 0.5, 0.3861], ["Ga", 0.1667, 0.8333, 0.3861], ["Ga", 0.0, 0.0, 0.3861], ["Ga", 0.1667, 0.3333, 0.3861], ["Ga", 0.3333, 0.6667, 0.3861], ["Ga", 0.3333, 0.1667, 0.3861], ["Ga", 0.5, 0.5, 0.3861], ["Ga", 0.6667, 0.8333, 0.3861], ["Ga", 0.5, 0.0, 0.3861], ["Ga", 0.6667, 0.3333, 0.3861], ["Ga", 0.8333, 0.6667, 0.3861], ["Ga", 0.8333, 0.1667, 0.3861], ["N", 0.1667, 0.6667, 0.3721], ["N", 0.3333, 1.0, 0.3721], ["N", 0.1667, 0.1667, 0.3721], ["N", 0.3333, 0.5, 0.3721], ["N", 0.5, 0.8333, 0.3721], ["N", 0.5, 0.3333, 0.3721], ["N", 0.6667, 0.6667, 0.3721], ["N", 0.8333, 1.0, 0.3721], ["N", 0.6667, 0.1667, 0.3721], ["N", 0.8333, 0.5, 0.3721], ["N", 0.0, 0.8333, 0.3721], ["N", 1.0, 0.3333, 0.3721], ["H", 0.3333, 1.0, 0.3498], ["H", 0.1667, 0.1667, 0.3498], ["H", 0.3333, 0.5, 0.3498], ["H", 0.5, 0.8333, 0.3498], ["H", 0.6667, 0.6667, 0.3498], ["H", 0.6667, 0.1667, 0.3498], ["H", 0.8333, 0.5, 0.3498], ["H", 0.0, 0.8333, 0.3498], ["H", 1.0, 0.3333, 0.3498], ["Ga", 0.0114, 0.5125, 0.9993], ["Ga", 0.1697, 0.843, 0.0032], ["Ga", 0.9998, 0.0004, 0.0001], ["Ga", 0.1724, 0.3364, 0.9985], ["Ga", 0.3386, 0.6706, 0.0033], ["Ga", 0.3374, 0.1694, 0.0008], ["Ga", 0.5089, 0.5024, 0.0001], ["Ga", 0.6652, 0.8367, 0.0013], ["Ga", 0.5012, 0.0028, 0.0022], ["Ga", 0.6686, 0.3311, 0.9986], ["Ga", 0.8374, 0.6746, 0.998], ["Ga", 0.8367, 0.173, 0.9984], ["N", 0.1731, 0.6754, 0.0156], ["N", 0.3369, 0.0049, 0.016], ["N", 0.1674, 0.1681, 0.013], ["N", 0.3405, 0.5022, 0.0141], ["N", 0.502, 0.8368, 0.0159], ["N", 0.5054, 0.3345, 0.0145], ["N", 0.6728, 0.6744, 0.014], ["N", 0.8351, 0.0061, 0.0134], ["N", 0.6713, 0.169, 0.0141], ["N", 0.8372, 0.5042, 0.0114], ["N", 0.9993, 0.8363, 0.0151], ["N", 0.0037, 0.3394, 0.0124], ["Ga", 0.1671, 0.6674, 0.0576], ["Ga", 0.334, 0.0008, 0.0577], ["Ga", 0.1668, 0.1669, 0.0562], ["Ga", 0.3345, 0.4995, 0.0567], ["Ga", 0.5005, 0.8339, 0.0578], ["Ga", 0.5011, 0.3334, 0.0567], ["Ga", 0.6679, 0.6676, 0.0565], ["Ga", 0.8337, 0.0013, 0.0563], ["Ga", 0.668, 0.1676, 0.0566], ["Ga", 0.8337, 0.5006, 0.0555], ["Ga", 0.9989, 0.8332, 0.0571], ["Ga", 0.0004, 0.334, 0.0558], ["N", 0.0, 0.5, 0.0707], ["N", 0.1667, 0.8333, 0.0707], ["N", 0.0, 0.0, 0.0707], ["N", 0.1667, 0.3333, 0.0707], ["N", 0.3333, 0.6667, 0.0707], ["N", 0.3333, 0.1667, 0.0707], ["N", 0.5, 0.5, 0.0707], ["N", 0.6667, 0.8333, 0.0707], ["N", 0.5, 0.0, 0.0707], ["N", 0.6667, 0.3333, 0.0707], ["N", 0.8333, 0.6667, 0.0707], ["N", 0.8333, 0.1667, 0.0707], ["Ga", 0.0, 0.5, 0.1135], ["Ga", 0.1667, 0.8333, 0.1135], ["Ga", 0.0, 0.0, 0.1135], ["Ga", 0.1667, 0.3333, 0.1135], ["Ga", 0.3333, 0.6667, 0.1135], ["Ga", 0.3333, 0.1667, 0.1135], ["Ga", 0.5, 0.5, 0.1135], ["Ga", 0.6667, 0.8333, 0.1135], ["Ga", 0.5, 0.0, 0.1135], ["Ga", 0.6667, 0.3333, 0.1135], ["Ga", 0.8333, 0.6667, 0.1135], ["Ga", 0.8333, 0.1667, 0.1135], ["N", 0.1667, 0.6667, 0.1275], ["N", 0.3333, 1.0, 0.1275], ["N", 0.1667, 0.1667, 0.1275], ["N", 0.3333, 0.5, 0.1275], ["N", 0.5, 0.8333, 0.1275], ["N", 0.5, 0.3333, 0.1275], ["N", 0.6667, 0.6667, 0.1275], ["N", 0.8333, 1.0, 0.1275], ["N", 0.6667, 0.1667, 0.1275], ["N", 0.8333, 0.5, 0.1275], ["N", 0.0, 0.8333, 0.1275], ["N", 1.0, 0.3333, 0.1275], ["Ga", 0.1667, 0.6667, 0.1703], ["Ga", 0.3333, 1.0, 0.1703], ["Ga", 0.1667, 0.1667, 0.1703], ["Ga", 0.3333, 0.5, 0.1703], ["Ga", 0.5, 0.8333, 0.1703], ["Ga", 0.5, 0.3333, 0.1703], ["Ga", 0.6667, 0.6667, 0.1703], ["Ga", 0.8333, 1.0, 0.1703], ["Ga", 0.6667, 0.1667, 0.1703], ["Ga", 0.8333, 0.5, 0.1703], ["Ga", 0.0, 0.8333, 0.1703], ["Ga", 1.0, 0.3333, 0.1703], ["N", 0.0, 0.5, 0.1843], ["N", 0.1667, 0.8333, 0.1843], ["N", 0.0, 0.0, 0.1843], ["N", 0.1667, 0.3333, 0.1843], ["N", 0.3333, 0.6667, 0.1843], ["N", 0.3333, 0.1667, 0.1843], ["N", 0.5, 0.5, 0.1843], ["N", 0.6667, 0.8333, 0.1843], ["N", 0.5, 0.0, 0.1843], ["N", 0.6667, 0.3333, 0.1843], ["N", 0.8333, 0.6667, 0.1843], ["N", 0.8333, 0.1667, 0.1843], ["Ga", 0.0, 0.5, 0.227], ["Ga", 0.1667, 0.8333, 0.227], ["Ga", 0.0, 0.0, 0.227], ["Ga", 0.1667, 0.3333, 0.227], ["Ga", 0.3333, 0.6667, 0.227], ["Ga", 0.3333, 0.1667, 0.227], ["Ga", 0.5, 0.5, 0.227], ["Ga", 0.6667, 0.8333, 0.227], ["Ga", 0.5, 0.0, 0.227], ["Ga", 0.6667, 0.3333, 0.227], ["Ga", 0.8333, 0.6667, 0.227], ["Ga", 0.8333, 0.1667, 0.227], ["N", 0.1667, 0.6667, 0.241], ["N", 0.3333, 1.0, 0.241], ["N", 0.1667, 0.1667, 0.241], ["N", 0.3333, 0.5, 0.241], ["N", 0.5, 0.8333, 0.241], ["N", 0.5, 0.3333, 0.241], ["N", 0.6667, 0.6667, 0.241], ["N", 0.8333, 1.0, 0.241], ["N", 0.6667, 0.1667, 0.241], ["N", 0.8333, 0.5, 0.241], ["N", 0.0, 0.8333, 0.241], ["N", 1.0, 0.3333, 0.241], ["H", 0.3333, 1.0, 0.2633], ["H", 0.1667, 0.1667, 0.2633], ["H", 0.3333, 0.5, 0.2633], ["H", 0.5, 0.8333, 0.2633], ["H", 0.6667, 0.6667, 0.2633], ["H", 0.6667, 0.1667, 0.2633], ["H", 0.8333, 0.5, 0.2633], ["H", 0.0, 0.8333, 0.2633], ["H", 1.0, 0.3333, 0.2633], ["O", 0.25, 0.7944, 0.8114], ["O", 0.022, 0.9724, 0.6555], ["Al", 0.2064, 0.5135, 0.9469], ["Al", 0.4717, 0.304, 0.8821], ["O", 0.3261, 0.1541, 0.6522], ["O", 0.6741, 0.4898, 0.7529], ["Al", 0.1891, 0.9941, 0.6676], ["O", 0.6206, 0.3433, 0.8599], ["O", 0.0207, 0.7519, 0.7702], ["O", 0.3582, 0.1569, 0.9619], ["O", 0.1443, 0.2739, 0.8564], ["O", 0.5297, 0.3749, 0.6988], ["Al", 0.4106, 0.8077, 0.7388], ["Al", 0.0126, 0.8483, 0.9394], ["O", 0.396, 0.4529, 0.7669], ["O", 0.2249, 0.7239, 0.8662], ["O", 0.2171, 0.0025, 0.7046], ["O", 0.4547, 0.4382, 0.8658], ["Zr", 0.2946, 0.4437, 0.6825], ["O", 0.7733, 0.9375, 0.9098], ["Al", 0.7864, 0.2605, 0.9307], ["Zr", 0.659, 0.347, 0.7216], ["O", 0.3114, 0.5619, 0.8348], ["O", 0.8904, 0.6214, 0.8658], ["Al", 0.6566, 0.7673, 0.8932], ["O", 0.3414, 0.8461, 0.9221], ["Al", 0.8812, 0.7536, 0.7891], ["O", 0.8434, 0.4428, 0.6976], ["O", 0.8362, 0.6734, 0.6547], ["O", 0.8745, 0.2238, 0.8947], ["Zr", 0.5791, 0.61, 0.7402], ["O", 0.8842, 0.7141, 0.7069], ["Al", 0.9895, 0.3815, 0.783], ["Al", 0.1697, 0.7163, 0.777], ["O", 0.0613, 0.9543, 0.9075], ["O", 0.2686, 0.8637, 0.7485], ["O", 0.0004, 0.2573, 0.8075], ["O", 0.6862, 0.9409, 0.6974], ["O", 0.3975, 0.8086, 0.7001], ["Al", 0.1787, 0.7353, 0.9425], ["O", 0.5762, 0.3181, 0.8016], ["O", 0.9139, 0.0598, 0.8481], ["Al", 0.2364, 0.7129, 0.6791], ["O", 0.743, 0.1965, 0.8331], ["O", 0.196, 0.5692, 0.9116], ["O", 0.1256, 0.3451, 0.6523], ["O", 0.8988, 0.2118, 0.711], ["Al", 0.7133, 0.0699, 0.7237], ["Zr", 0.0875, 0.1297, 0.8175], ["O", 0.1677, 0.5257, 0.6921], ["O", 0.0825, 0.5608, 0.961], ["O", 0.9608, 0.9629, 0.7185], ["O", 0.957, 0.9642, 0.9599], ["O", 0.0949, 0.7098, 0.6988], ["O", 0.4933, 0.9872, 0.9624], ["O", 0.6376, 0.6756, 0.7012], ["O", 0.2744, 0.6548, 0.7576], ["O", 0.652, 0.8624, 0.9608], ["Al", 0.7263, 0.0536, 0.8928], ["O", 0.9238, 0.9032, 0.8103], ["O", 0.3532, 0.1255, 0.8907], ["O", 0.1838, 0.2733, 0.7063], ["O", 0.5383, 0.9908, 0.6517], ["Zr", 0.461, 0.1241, 0.9332], ["O", 0.3323, 0.0585, 0.7887], ["O", 0.4969, 0.7511, 0.9072], ["O", 0.5396, 0.9945, 0.748], ["O", 0.381, 0.5447, 0.7197], ["Zr", 0.0286, 0.1592, 0.7347], ["Zr", 0.3735, 0.2657, 0.7783], ["Zr", 0.0716, 0.8443, 0.7263], ["O", 0.0537, 0.7253, 0.9172], ["O", 0.6739, 0.9198, 0.808], ["Al", 0.6535, 0.1582, 0.6653], ["O", 0.0844, 0.5521, 0.798], ["Zr", 0.7052, 0.5657, 0.855], ["O", 0.8631, 0.6893, 0.957], ["O", 0.6373, 0.9451, 0.8639], ["O", 0.2087, 0.8505, 0.6529], ["O", 0.6441, 0.1671, 0.7035], ["O", 0.6868, 0.6243, 0.9017], ["O", 0.3582, 0.6884, 0.6535], ["O", 0.8099, 0.0494, 0.7538], ["O", 0.7812, 0.5932, 0.8097], ["O", 0.4712, 0.2097, 0.7456], ["O", 0.4805, 0.0494, 0.8326], ["Al", 0.3314, 0.7247, 0.8941], ["O", 0.0335, 0.4731, 0.853], ["Al", 0.311, 0.4118, 0.8442], ["Zr", 0.8112, 0.831, 0.6851], ["O", 0.4391, 0.4397, 0.6509], ["Al", 0.1793, 0.0168, 0.8807], ["Al", 0.2991, 0.9653, 0.8216], ["O", 0.0936, 0.3668, 0.7549], ["Al", 0.821, 0.9895, 0.9467], ["O", 0.9935, 0.5341, 0.6524], ["Al", 0.62, 0.0121, 0.8313], ["Al", 0.7902, 0.9014, 0.8335], ["Al", 0.4075, 0.0357, 0.7557], ["Al", 0.9239, 0.6142, 0.68], ["O", 0.8229, 0.2161, 0.6513], ["O", 0.8408, 0.16, 0.9559], ["O", 0.8506, 0.4352, 0.9167], ["O", 0.8297, 0.373, 0.7726], ["Al", 0.2702, 0.4966, 0.7512], ["O", 0.7011, 0.7508, 0.8551], ["O", 0.185, 0.0061, 0.8425], ["Zr", 0.9763, 0.3664, 0.6805], ["O", 0.6127, 0.2841, 0.6503], ["O", 0.6803, 0.3014, 0.9581], ["Zr", 0.0075, 0.5695, 0.8896], ["Zr", 0.7023, 0.5074, 0.9354], ["Al", 0.7337, 0.4483, 0.7852], ["Al", 0.1911, 0.6211, 0.8322], ["O", 0.1916, 0.3636, 0.9594], ["O", 0.5744, 0.5074, 0.9634], ["Al", 0.4871, 0.8373, 0.9439], ["O", 0.6325, 0.1111, 0.9142], ["O", 0.1549, 0.8565, 0.9632], ["Al", 0.4772, 0.3109, 0.6639], ["O", 0.5447, 0.3291, 0.9163], ["O", 0.6577, 0.8121, 0.6518], ["O", 0.5445, 0.7708, 0.7523], ["O", 0.3034, 0.283, 0.818], ["O", 0.1472, 0.1487, 0.7721], ["Al", 0.5353, 0.8452, 0.673], ["Zr", 0.9539, 0.2671, 0.8529], ["Al", 0.6996, 0.8893, 0.7706], ["O", 0.3507, 0.6792, 0.9617], ["O", 0.7539, 0.7616, 0.7671], ["Al", 0.6053, 0.235, 0.831]]}, "structure_after_r2scan": {"lattice_angstrom": [[9.567, 5.524, 0.0], [-9.567, 5.524, 0.0], [0.0, 0.0, 45.759]], "sites_fractional": [["Ga", 0.9965, 0.5028, 0.6132], ["Ga", 0.1686, 0.8301, 0.6133], ["Ga", 0.001, 0.9949, 0.6157], ["Ga", 0.1589, 0.3333, 0.613], ["Ga", 0.3343, 0.6671, 0.6132], ["Ga", 0.3292, 0.1633, 0.6109], ["Ga", 0.4928, 0.4975, 0.6122], ["Ga", 0.6649, 0.8299, 0.6125], ["Ga", 0.4988, 0.9944, 0.6119], ["Ga", 0.6621, 0.3288, 0.6105], ["Ga", 0.8312, 0.6649, 0.6147], ["Ga", 0.8328, 0.1702, 0.6126], ["N", 0.167, 0.665, 0.5991], ["N", 0.3341, 0.9988, 0.5986], ["N", 0.1621, 0.1659, 0.5999], ["N", 0.3281, 0.4987, 0.5989], ["N", 0.4996, 0.8305, 0.598], ["N", 0.4959, 0.3317, 0.5983], ["N", 0.6636, 0.6618, 0.5993], ["N", 0.8359, 0.0012, 0.601], ["N", 0.6637, 0.163, 0.598], ["N", 0.8278, 0.4978, 0.5992], ["N", 0.0003, 0.8299, 0.5995], ["N", 0.9956, 0.3359, 0.5983], ["Ga", 0.167, 0.6666, 0.5566], ["Ga", 0.3335, 0.9994, 0.5561], ["Ga", 0.165, 0.1664, 0.5568], ["Ga", 0.3324, 0.5001, 0.5564], ["Ga", 0.4998, 0.8327, 0.556], ["Ga", 0.4995, 0.3335, 0.5559], ["Ga", 0.6668, 0.6658, 0.5567], ["Ga", 0.8345, 0.0005, 0.5573], ["Ga", 0.6664, 0.1659, 0.5558], ["Ga", 0.8331, 0.5006, 0.5565], ["Ga", 0.0001, 0.8329, 0.557], ["Ga", 0.9995, 0.3341, 0.5562], ["N", 0.0, 0.5, 0.5424], ["N", 0.1667, 0.8333, 0.5424], ["N", 0.0, 0.0, 0.5424], ["N", 0.1667, 0.3333, 0.5424], ["N", 0.3333, 0.6667, 0.5424], ["N", 0.3333, 0.1667, 0.5424], ["N", 0.5, 0.5, 0.5424], ["N", 0.6667, 0.8333, 0.5424], ["N", 0.5, 0.0, 0.5424], ["N", 0.6667, 0.3333, 0.5424], ["N", 0.8333, 0.6667, 0.5424], ["N", 0.8333, 0.1667, 0.5424], ["Ga", 0.0, 0.5, 0.4996], ["Ga", 0.1667, 0.8333, 0.4996], ["Ga", 0.0, 0.0, 0.4996], ["Ga", 0.1667, 0.3333, 0.4996], ["Ga", 0.3333, 0.6667, 0.4996], ["Ga", 0.3333, 0.1667, 0.4996], ["Ga", 0.5, 0.5, 0.4996], ["Ga", 0.6667, 0.8333, 0.4996], ["Ga", 0.5, 0.0, 0.4996], ["Ga", 0.6667, 0.3333, 0.4996], ["Ga", 0.8333, 0.6667, 0.4996], ["Ga", 0.8333, 0.1667, 0.4996], ["N", 0.1667, 0.6667, 0.4857], ["N", 0.3333, 1.0, 0.4857], ["N", 0.1667, 0.1667, 0.4857], ["N", 0.3333, 0.5, 0.4857], ["N", 0.5, 0.8333, 0.4857], ["N", 0.5, 0.3333, 0.4857], ["N", 0.6667, 0.6667, 0.4857], ["N", 0.8333, 1.0, 0.4857], ["N", 0.6667, 0.1667, 0.4857], ["N", 0.8333, 0.5, 0.4857], ["N", 0.0, 0.8333, 0.4857], ["N", 1.0, 0.3333, 0.4857], ["Ga", 0.1667, 0.6667, 0.4429], ["Ga", 0.3333, 1.0, 0.4429], ["Ga", 0.1667, 0.1667, 0.4429], ["Ga", 0.3333, 0.5, 0.4429], ["Ga", 0.5, 0.8333, 0.4429], ["Ga", 0.5, 0.3333, 0.4429], ["Ga", 0.6667, 0.6667, 0.4429], ["Ga", 0.8333, 1.0, 0.4429], ["Ga", 0.6667, 0.1667, 0.4429], ["Ga", 0.8333, 0.5, 0.4429], ["Ga", 0.0, 0.8333, 0.4429], ["Ga", 1.0, 0.3333, 0.4429], ["N", 0.0, 0.5, 0.4289], ["N", 0.1667, 0.8333, 0.4289], ["N", 0.0, 0.0, 0.4289], ["N", 0.1667, 0.3333, 0.4289], ["N", 0.3333, 0.6667, 0.4289], ["N", 0.3333, 0.1667, 0.4289], ["N", 0.5, 0.5, 0.4289], ["N", 0.6667, 0.8333, 0.4289], ["N", 0.5, 0.0, 0.4289], ["N", 0.6667, 0.3333, 0.4289], ["N", 0.8333, 0.6667, 0.4289], ["N", 0.8333, 0.1667, 0.4289], ["Ga", 0.0, 0.5, 0.3861], ["Ga", 0.1667, 0.8333, 0.3861], ["Ga", 0.0, 0.0, 0.3861], ["Ga", 0.1667, 0.3333, 0.3861], ["Ga", 0.3333, 0.6667, 0.3861], ["Ga", 0.3333, 0.1667, 0.3861], ["Ga", 0.5, 0.5, 0.3861], ["Ga", 0.6667, 0.8333, 0.3861], ["Ga", 0.5, 0.0, 0.3861], ["Ga", 0.6667, 0.3333, 0.3861], ["Ga", 0.8333, 0.6667, 0.3861], ["Ga", 0.8333, 0.1667, 0.3861], ["N", 0.1667, 0.6667, 0.3721], ["N", 0.3333, 1.0, 0.3721], ["N", 0.1667, 0.1667, 0.3721], ["N", 0.3333, 0.5, 0.3721], ["N", 0.5, 0.8333, 0.3721], ["N", 0.5, 0.3333, 0.3721], ["N", 0.6667, 0.6667, 0.3721], ["N", 0.8333, 1.0, 0.3721], ["N", 0.6667, 0.1667, 0.3721], ["N", 0.8333, 0.5, 0.3721], ["N", 0.0, 0.8333, 0.3721], ["N", 1.0, 0.3333, 0.3721], ["H", 0.3333, 1.0, 0.3498], ["H", 0.1667, 0.1667, 0.3498], ["H", 0.3333, 0.5, 0.3498], ["H", 0.5, 0.8333, 0.3498], ["H", 0.6667, 0.6667, 0.3498], ["H", 0.6667, 0.1667, 0.3498], ["H", 0.8333, 0.5, 0.3498], ["H", 0.0, 0.8333, 0.3498], ["H", 1.0, 0.3333, 0.3498], ["Ga", 0.0074, 0.5084, 0.9998], ["Ga", 0.1681, 0.84, 0.0026], ["Ga", 0.9979, 0.9975, 0.9998], ["Ga", 0.1702, 0.3336, 0.9986], ["Ga", 0.3358, 0.6683, 0.0034], ["Ga", 0.3371, 0.167, 0.0003], ["Ga", 0.5067, 0.4995, 1.0], ["Ga", 0.6634, 0.8337, 0.0015], ["Ga", 0.4991, 0.9998, 0.0022], ["Ga", 0.6702, 0.3306, 0.9993], ["Ga", 0.836, 0.6713, 0.9981], ["Ga", 0.8349, 0.17, 0.9983], ["N", 0.1708, 0.6728, 0.0155], ["N", 0.335, 0.002, 0.0158], ["N", 0.1666, 0.1654, 0.0126], ["N", 0.3387, 0.5002, 0.0139], ["N", 0.5003, 0.8339, 0.0159], ["N", 0.5045, 0.3322, 0.0143], ["N", 0.6711, 0.6712, 0.0138], ["N", 0.8337, 0.0035, 0.0134], ["N", 0.6696, 0.1658, 0.0141], ["N", 0.8366, 0.5035, 0.0125], ["N", 0.9984, 0.8343, 0.0148], ["N", 0.0016, 0.3362, 0.0127], ["Ga", 0.1668, 0.6674, 0.0575], ["Ga", 0.3336, 0.0004, 0.0575], ["Ga", 0.1667, 0.1665, 0.056], ["Ga", 0.3343, 0.4993, 0.0566], ["Ga", 0.5002, 0.8336, 0.0578], ["Ga", 0.5008, 0.333, 0.0566], ["Ga", 0.6677, 0.6672, 0.0564], ["Ga", 0.8336, 0.0011, 0.0563], ["Ga", 0.6677, 0.1671, 0.0566], ["Ga", 0.8337, 0.5008, 0.0558], ["Ga", 0.9988, 0.833, 0.057], ["Ga", 0.9999, 0.3335, 0.0559], ["N", 0.0, 0.5, 0.0707], ["N", 0.1667, 0.8333, 0.0707], ["N", 0.0, 0.0, 0.0707], ["N", 0.1667, 0.3333, 0.0707], ["N", 0.3333, 0.6667, 0.0707], ["N", 0.3333, 0.1667, 0.0707], ["N", 0.5, 0.5, 0.0707], ["N", 0.6667, 0.8333, 0.0707], ["N", 0.5, 0.0, 0.0707], ["N", 0.6667, 0.3333, 0.0707], ["N", 0.8333, 0.6667, 0.0707], ["N", 0.8333, 0.1667, 0.0707], ["Ga", 0.0, 0.5, 0.1135], ["Ga", 0.1667, 0.8333, 0.1135], ["Ga", 0.0, 0.0, 0.1135], ["Ga", 0.1667, 0.3333, 0.1135], ["Ga", 0.3333, 0.6667, 0.1135], ["Ga", 0.3333, 0.1667, 0.1135], ["Ga", 0.5, 0.5, 0.1135], ["Ga", 0.6667, 0.8333, 0.1135], ["Ga", 0.5, 0.0, 0.1135], ["Ga", 0.6667, 0.3333, 0.1135], ["Ga", 0.8333, 0.6667, 0.1135], ["Ga", 0.8333, 0.1667, 0.1135], ["N", 0.1667, 0.6667, 0.1275], ["N", 0.3333, 1.0, 0.1275], ["N", 0.1667, 0.1667, 0.1275], ["N", 0.3333, 0.5, 0.1275], ["N", 0.5, 0.8333, 0.1275], ["N", 0.5, 0.3333, 0.1275], ["N", 0.6667, 0.6667, 0.1275], ["N", 0.8333, 1.0, 0.1275], ["N", 0.6667, 0.1667, 0.1275], ["N", 0.8333, 0.5, 0.1275], ["N", 0.0, 0.8333, 0.1275], ["N", 1.0, 0.3333, 0.1275], ["Ga", 0.1667, 0.6667, 0.1703], ["Ga", 0.3333, 1.0, 0.1703], ["Ga", 0.1667, 0.1667, 0.1703], ["Ga", 0.3333, 0.5, 0.1703], ["Ga", 0.5, 0.8333, 0.1703], ["Ga", 0.5, 0.3333, 0.1703], ["Ga", 0.6667, 0.6667, 0.1703], ["Ga", 0.8333, 1.0, 0.1703], ["Ga", 0.6667, 0.1667, 0.1703], ["Ga", 0.8333, 0.5, 0.1703], ["Ga", 0.0, 0.8333, 0.1703], ["Ga", 1.0, 0.3333, 0.1703], ["N", 0.0, 0.5, 0.1843], ["N", 0.1667, 0.8333, 0.1843], ["N", 0.0, 0.0, 0.1843], ["N", 0.1667, 0.3333, 0.1843], ["N", 0.3333, 0.6667, 0.1843], ["N", 0.3333, 0.1667, 0.1843], ["N", 0.5, 0.5, 0.1843], ["N", 0.6667, 0.8333, 0.1843], ["N", 0.5, 0.0, 0.1843], ["N", 0.6667, 0.3333, 0.1843], ["N", 0.8333, 0.6667, 0.1843], ["N", 0.8333, 0.1667, 0.1843], ["Ga", 0.0, 0.5, 0.227], ["Ga", 0.1667, 0.8333, 0.227], ["Ga", 0.0, 0.0, 0.227], ["Ga", 0.1667, 0.3333, 0.227], ["Ga", 0.3333, 0.6667, 0.227], ["Ga", 0.3333, 0.1667, 0.227], ["Ga", 0.5, 0.5, 0.227], ["Ga", 0.6667, 0.8333, 0.227], ["Ga", 0.5, 0.0, 0.227], ["Ga", 0.6667, 0.3333, 0.227], ["Ga", 0.8333, 0.6667, 0.227], ["Ga", 0.8333, 0.1667, 0.227], ["N", 0.1667, 0.6667, 0.241], ["N", 0.3333, 1.0, 0.241], ["N", 0.1667, 0.1667, 0.241], ["N", 0.3333, 0.5, 0.241], ["N", 0.5, 0.8333, 0.241], ["N", 0.5, 0.3333, 0.241], ["N", 0.6667, 0.6667, 0.241], ["N", 0.8333, 1.0, 0.241], ["N", 0.6667, 0.1667, 0.241], ["N", 0.8333, 0.5, 0.241], ["N", 0.0, 0.8333, 0.241], ["N", 1.0, 0.3333, 0.241], ["H", 0.3333, 1.0, 0.2633], ["H", 0.1667, 0.1667, 0.2633], ["H", 0.3333, 0.5, 0.2633], ["H", 0.5, 0.8333, 0.2633], ["H", 0.6667, 0.6667, 0.2633], ["H", 0.6667, 0.1667, 0.2633], ["H", 0.8333, 0.5, 0.2633], ["H", 0.0, 0.8333, 0.2633], ["H", 1.0, 0.3333, 0.2633], ["O", 0.2408, 0.7877, 0.8112], ["O", 0.0221, 0.9719, 0.6555], ["Al", 0.1972, 0.5065, 0.9472], ["Al", 0.4606, 0.2943, 0.8834], ["O", 0.3258, 0.1546, 0.6524], ["O", 0.6682, 0.4871, 0.7532], ["Al", 0.1884, 0.9942, 0.6678], ["O", 0.6085, 0.3361, 0.8604], ["O", 0.0123, 0.7453, 0.7699], ["O", 0.3534, 0.1459, 0.9615], ["O", 0.1312, 0.2621, 0.8563], ["O", 0.5254, 0.372, 0.6993], ["Al", 0.4035, 0.8047, 0.739], ["Al", 0.004, 0.8373, 0.9392], ["O", 0.3886, 0.4501, 0.7677], ["O", 0.2162, 0.7162, 0.8658], ["O", 0.2137, 0.0013, 0.7049], ["O", 0.4385, 0.4255, 0.8673], ["Zr", 0.2936, 0.4466, 0.6822], ["O", 0.7612, 0.9276, 0.9099], ["Al", 0.7806, 0.2571, 0.931], ["Zr", 0.6557, 0.345, 0.7222], ["O", 0.2996, 0.5504, 0.8348], ["O", 0.8811, 0.6168, 0.8648], ["Al", 0.6463, 0.7565, 0.8936], ["O", 0.337, 0.8474, 0.9208], ["Al", 0.873, 0.7469, 0.7887], ["O", 0.8398, 0.4403, 0.6979], ["O", 0.833, 0.6708, 0.6546], ["O", 0.8626, 0.211, 0.8947], ["Zr", 0.5715, 0.6059, 0.7407], ["O", 0.8799, 0.7117, 0.707], ["Al", 0.9795, 0.3748, 0.7829], ["Al", 0.1606, 0.7101, 0.7769], ["O", 0.0481, 0.9442, 0.9073], ["O", 0.2626, 0.8608, 0.7487], ["O", 0.9891, 0.2505, 0.8075], ["O", 0.6821, 0.9392, 0.6978], ["O", 0.3938, 0.8071, 0.7002], ["Al", 0.1717, 0.7232, 0.9413], ["O", 0.5675, 0.3139, 0.8021], ["O", 0.9007, 0.0506, 0.8479], ["Al", 0.2336, 0.7134, 0.679], ["O", 0.7313, 0.1892, 0.8336], ["O", 0.1899, 0.5745, 0.9129], ["O", 0.1265, 0.3487, 0.6521], ["O", 0.8916, 0.2106, 0.7114], ["Al", 0.7073, 0.0672, 0.7241], ["Zr", 0.076, 0.1232, 0.8171], ["O", 0.1655, 0.527, 0.6922], ["O", 0.0716, 0.5502, 0.9612], ["O", 0.9557, 0.9605, 0.7184], ["O", 0.9496, 0.9552, 0.9599], ["O", 0.0913, 0.709, 0.6987], ["O", 0.4838, 0.9766, 0.9626], ["O", 0.632, 0.6741, 0.7018], ["O", 0.2662, 0.6506, 0.7575], ["O", 0.6459, 0.8556, 0.961], ["Al", 0.7119, 0.044, 0.8934], ["O", 0.9155, 0.8966, 0.8099], ["O", 0.3372, 0.114, 0.8903], ["O", 0.1741, 0.2746, 0.7057], ["O", 0.5372, 0.9916, 0.652], ["Zr", 0.4365, 0.0948, 0.9316], ["O", 0.3227, 0.054, 0.7886], ["O", 0.4869, 0.7411, 0.9078], ["O", 0.5332, 0.9915, 0.7483], ["O", 0.3744, 0.5398, 0.7202], ["Zr", 0.0216, 0.1563, 0.7344], ["Zr", 0.3636, 0.2611, 0.7783], ["Zr", 0.0672, 0.8424, 0.7263], ["O", 0.0453, 0.7178, 0.9171], ["O", 0.6647, 0.9134, 0.8084], ["Al", 0.6523, 0.1586, 0.6658], ["O", 0.0745, 0.5453, 0.798], ["Zr", 0.6938, 0.5573, 0.855], ["O", 0.8544, 0.6788, 0.957], ["O", 0.6162, 0.9369, 0.865], ["O", 0.2088, 0.851, 0.653], ["O", 0.6383, 0.1646, 0.7038], ["O", 0.675, 0.6118, 0.9011], ["O", 0.3567, 0.6879, 0.6537], ["O", 0.8033, 0.0454, 0.754], ["O", 0.7729, 0.5878, 0.8096], ["O", 0.4668, 0.2079, 0.7462], ["O", 0.4688, 0.0431, 0.8325], ["Al", 0.3263, 0.7232, 0.8934], ["O", 0.0251, 0.4642, 0.8532], ["Al", 0.2987, 0.4005, 0.8447], ["Zr", 0.8053, 0.8274, 0.6855], ["O", 0.4397, 0.4411, 0.6512], ["Al", 0.1634, 0.0063, 0.88], ["Al", 0.288, 0.9584, 0.8212], ["O", 0.0866, 0.3632, 0.7551], ["Al", 0.8148, 0.9824, 0.9465], ["O", 0.9912, 0.5322, 0.6527], ["Al", 0.6083, 0.0043, 0.8318], ["Al", 0.7815, 0.8918, 0.833], ["Al", 0.4011, 0.0331, 0.7559], ["Al", 0.9198, 0.6119, 0.6802], ["O", 0.8218, 0.2151, 0.6518], ["O", 0.8343, 0.1525, 0.956], ["O", 0.842, 0.4267, 0.9142], ["O", 0.8194, 0.366, 0.7723], ["Al", 0.2628, 0.4928, 0.7516], ["O", 0.6902, 0.7443, 0.8554], ["O", 0.1713, 0.9954, 0.842], ["Zr", 0.9757, 0.3657, 0.6809], ["O", 0.6122, 0.2849, 0.6506], ["O", 0.7002, 0.3188, 0.9595], ["Zr", 0.9979, 0.5653, 0.8884], ["Zr", 0.6915, 0.4939, 0.9357], ["Al", 0.7244, 0.4419, 0.7855], ["Al", 0.1822, 0.613, 0.8318], ["O", 0.1856, 0.3579, 0.9595], ["O", 0.5624, 0.4992, 0.9626], ["Al", 0.4813, 0.8295, 0.944], ["O", 0.6236, 0.1052, 0.9159], ["O", 0.1493, 0.846, 0.9625], ["Al", 0.4764, 0.3114, 0.6642], ["O", 0.5353, 0.309, 0.9173], ["O", 0.6555, 0.8129, 0.6519], ["O", 0.5362, 0.7665, 0.7527], ["O", 0.2928, 0.2748, 0.8181], ["O", 0.1389, 0.1447, 0.7718], ["Al", 0.5325, 0.8451, 0.6732], ["Zr", 0.9416, 0.2571, 0.8531], ["Al", 0.6916, 0.8855, 0.7708], ["O", 0.3396, 0.6759, 0.9617], ["O", 0.7453, 0.7572, 0.7673], ["Al", 0.5938, 0.228, 0.8314]]}, "definitions": "The barrier for holes is the channel's valence edge less the insulator's, and that for electrons is the insulator's conduction edge less the channel's. By our own rule, the glass's valence edge passes over one filled level for every 20 anions, which in oxides usually puts it 0.2 to 0.7 eV under the highest, and with nitrogen can put it further. Its conduction edge passes over up to as many empty levels that are spread over fewer than ten atoms.", "notes_on_the_results": {"known_limit": "Against 12 measured cases on GaN and SiC, ten of this method's conduction edges were within about 0.8 eV, as often high as low. MgO's was about 3 eV too low, and that of an oxide of Al and Ti 1.5 eV too high. So a change in the barrier for electrons between insulators was no better than predicting none. "}, "run_times": ["r²SCAN and HSE06 on the channel's crystal (4 atoms): 11 s on 16 vCPUs (Intel Xeon).", "melt, quench and vibrations of the glass with PET-MAD, 6 runs (114 atoms): 2,028 to 2,134 s each on 4 vCPUs (AMD EPYC).", "r²SCAN relaxation of the glass in the DFT code, 6 runs (114 atoms): 77 to 222 s each on 16 vCPUs (AMD EPYC, Intel Xeon).", "levels of the glass in the DFT code, once with HSE06 and twice with dielectric-dependent PBE0, 6 runs (114 atoms): 200 to 488 s each on 16 vCPUs (AMD EPYC, Intel Xeon).", "melt and quench of the insulator on the channel with PET-MAD, 10 runs (299 atoms): 721 to 2,574 s each on 16 vCPUs (AMD EPYC, Intel Xeon).", "r²SCAN relaxation of the stack in the DFT code, 10 runs (389 atoms): 317 to 561 s each on 16 vCPUs (AMD EPYC, Intel Xeon)."]}